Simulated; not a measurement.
{"formula": "Cu2InO4", "space_group": "I4_1/a", "property": "magnetic ground state among collinear orders", "method": {"name": "r²SCAN", "program": "dft", "known_error": "On insulators without a U in our tests, it told rightly whether a magnet has a net moment or is an antiferromagnet in 124 of 135, missed measured ordered moments by 0.4 μB on average, and gave an order to 9 of 22 that really have none."}, "notes": ["The moments are spins alone, and a site's is that within a sphere whose radius is about 0.4 of its atom's shortest bond."], "caution": "Some of these results are doubtful; see the notes after them.", "structure": {"origin_choice": 2, "cell": {"a": 5.503, "c": 9.536}, "sites": [["Cu", "8c", 0, 0, 0], ["In", "4b", 0, 0.25, 0.625], ["O", "16f", 0.1557, 0.0484, 0.8258]], "relaxed_in": "r²SCAN", "starting_structure": "a calculated one, made by putting other elements into a structure from the Materials Project or the Crystallography Open Database and relaxing it with the learned potential PET-OMat"}, "values": {"magnetic_order": "antiferromagnetic", "kind_of_order_is_decided_in_this_method": true, "net_moment_μB_per_formula_unit": 0.0, "site_moments_μB": {"Cu": [0.56, -0.56, 0.02, -0.02], "O": [0.08, -0.08]}, "list_of_orders_from_another_structure_or_filling": [{"order": "parallel spins", "energy_meV_per_magnetic_atom": 0}, {"order": "spins opposed in half of the Cu–Cu pairs at 2.75 Å, 1/4 at 3.08 Å and 3/4 at 5.50 Å", "energy_meV_per_magnetic_atom": 15.1}, {"order": "spins opposed in all of the Cu–Cu pairs at 2.75 Å, half at 3.08 Å and half at 5.50 Å", "energy_meV_per_magnetic_atom": 17.9}, {"order": "spins opposed in all of the Cu–Cu pairs at 2.75 Å, half at 3.08 Å and none at 5.50 Å", "energy_meV_per_magnetic_atom": 29}]}, "ground_state": {"method": "r²SCAN", "program": "dft", "energy_above_hull_meV_per_atom": 2}, "notes_on_the_results": {"notes": ["By their coarse meshes of k-points, the list's energies can be several meV off.", "The runs in the list of orders had another structure, spin state or filling of the orbitals than the ground state, so their energies don't measure the coupling of its spins.", "Spins are opposed in all of the Cu–Cu pairs at 2.75 Å. The spins form alternating (101) layers, 2.4 Å apart.", "This is the lowest state found from nine collinear starts. The list's distances and energies, per magnetic atom, are from rougher runs with fewer k-points, on the structure to which parallel spins first relaxed. The order that ends lowest has all at 2.75 Å and half at 5.50 Å opposed. With the two compared states relaxed and with the full k-points, this state lies 13.9 meV per magnetic atom below parallel spins. The list leaves out further states, from +38 up. The atoms that count as magnetic here are half of the Cu.", "Parallel spins gain 23 meV per magnetic atom when they are relaxed from this order's own structure. The comparison of the orders is with that state, on a finer k-mesh than the other final runs', on whose own mesh it lies 13.9 meV per magnetic atom above this one.", "In its magnetic order, a distortion strains the crystal by up to 1.8% and shifts atoms by up to 0.04 Å, which is averaged out in the structure that is given. Before that averaging, half of Cu has 4 O (2 at 1.83 and 2 at 1.85 Å) and half has 4 O (2 at 1.91 and 2 at 1.92 Å).", "Without a U, the gap in r²SCAN of a compound with moments on an open d shell can be several times too narrow."]}}